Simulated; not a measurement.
{"series": "On BaF₂(111), one Ba atom takes one HCOO after another", "what_changes": "their number", "about": "These values are gathered from the members' own records, and the series may have further members that aren't given here. A pair of members is compared in the methods that have both. The methods disagree on it if two put it in opposite orders, each by more than any stated margin, and it's otherwise too close to tell if one is within that margin. Signs are counted likewise. A percentage is null where the mean size is within the margin. Agreement between methods doesn't show that they're right.", "quantities": [{"quantity": "the energy to take up the last ligand from its acid, in eV", "methods_and_checks": ["A model of a step in thermal atomic layer etching. Materials and reagents are varied systematically, so this pair needn't be a known or workable etch. Each value is the energy of its equation's right side less the left, so a large positive one is a very unfavourable step. What isn't in square brackets is a gas. Each gas is the one written molecule, though some would condense or form dimers, as those of Al and Ga do strongly. Plane-wave PAW DFT, with no zero-point terms. Learned potentials proposed the structures, r²SCAN+rVV10 converged them, and any other method is a single point on those. RPBE has no dispersion term, so can put a state that dispersion binds, as it does a large adsorbed molecule, far too high. This sort missed our check against the temperatures at which chlorosilanes and TiCl₄ begin to etch fluoride powders, which tests only an order. Over 17 cases, the energy of an atom's whole removal from one flat face in r²SCAN+rVV10 put 28 of 38 like pairs (74%) in the measured order, where the mark was 75% and chance gives 50%. Those cases rest on seven slabs, and no other ligand or sort of surface was tested. With two or more ligands on the atom, one search alone can miss a far lower form. "], "members": [{"member": "1", "note": "[surface] + HCOOH → [Ba with 1 HCOO] + HF.", "r²SCAN+rVV10": 0.19, "HSE06-D3(BJ)": 0.17, "rev-vdW-DF2": 0.26, "RPBE": 0.51, "ωB97M-V": 0.17}, {"member": "2", "note": "[Ba with 1 HCOO] + HCOOH → [Ba with 2 HCOO] + HF.", "r²SCAN+rVV10": 0.15, "HSE06-D3(BJ)": 0.09, "rev-vdW-DF2": 0.19, "RPBE": 0.45, "ωB97M-V": 0.11}], "agreement": {"margin": 0.03, "all methods but RPBE": {"on_each_member's_sign": {"agree": 2, "disagree": 0}, "on_each_pair's_order": {"agree": 1, "disagree": 0}}, "all methods": {"on_each_member's_sign": {"agree": 2, "disagree": 0}, "on_each_pair's_order": {"agree": 1, "disagree": 0}}, "HSE06-D3(BJ) against r²SCAN+rVV10": {"on_each_member's_sign": {"agree": 2, "disagree": 0}, "on_each_pair's_order": {"agree": 1, "disagree": 0}, "mean_difference": -0.04, "mean_absolute_difference_as_percent_of_the_mean_size": 23.5, "mean_absolute_difference_in_changes_between_members_as_percent_of_their_mean_size": 100.0}, "rev-vdW-DF2 against r²SCAN+rVV10": {"on_each_member's_sign": {"agree": 2, "disagree": 0}, "on_each_pair's_order": {"agree": 1, "disagree": 0}, "mean_difference": 0.055, "mean_absolute_difference_as_percent_of_the_mean_size": 32.4, "mean_absolute_difference_in_changes_between_members_as_percent_of_their_mean_size": 75.0}, "ωB97M-V against r²SCAN+rVV10": {"on_each_member's_sign": {"agree": 2, "disagree": 0}, "on_each_pair's_order": {"agree": 1, "disagree": 0}, "mean_difference": -0.03, "mean_absolute_difference_as_percent_of_the_mean_size": 17.6, "mean_absolute_difference_in_changes_between_members_as_percent_of_their_mean_size": 50.0}, "RPBE against r²SCAN+rVV10": {"on_each_member's_sign": {"agree": 2, "disagree": 0}, "on_each_pair's_order": {"agree": 1, "disagree": 0}, "mean_difference": 0.31, "mean_absolute_difference_as_percent_of_the_mean_size": 182.4, "mean_absolute_difference_in_changes_between_members_as_percent_of_their_mean_size": 50.0}}}, {"quantity": "the energy for the atom to leave with its ligands, in eV", "methods_and_checks": ["A model of a step in thermal atomic layer etching. Materials and reagents are varied systematically, so this pair needn't be a known or workable etch. Each value is the energy of its equation's right side less the left, so a large positive one is a very unfavourable step. What isn't in square brackets is a gas. Each gas is the one written molecule, though some would condense or form dimers, as those of Al and Ga do strongly. Plane-wave PAW DFT, with no zero-point terms. Learned potentials proposed the structures, r²SCAN+rVV10 converged them, and any other method is a single point on those. RPBE has no dispersion term, so can put a state that dispersion binds, as it does a large adsorbed molecule, far too high. This sort missed our check against the temperatures at which chlorosilanes and TiCl₄ begin to etch fluoride powders, which tests only an order. Over 17 cases, the energy of an atom's whole removal from one flat face in r²SCAN+rVV10 put 28 of 38 like pairs (74%) in the measured order, where the mark was 75% and chance gives 50%. Those cases rest on seven slabs, and no other ligand or sort of surface was tested. With two or more ligands on the atom, one search alone can miss a far lower form. "], "members": [{"member": "1", "note": "[Ba with 1 HCOO] → [vacancy] + BaF(HCOO).", "r²SCAN+rVV10": 5.53, "HSE06-D3(BJ)": 5.42, "rev-vdW-DF2": 5.03, "RPBE": 3.65, "ωB97M-V": 5.71}, {"member": "2", "note": "[Ba with 2 HCOO] → [vacancy] + Ba(HCOO)₂.", "r²SCAN+rVV10": 5.25, "HSE06-D3(BJ)": 5.17, "rev-vdW-DF2": 4.78, "RPBE": 3.21, "ωB97M-V": 5.38}], "agreement": {"margin": 0.03, "all methods but RPBE": {"on_each_member's_sign": {"agree": 2, "disagree": 0}, "on_each_pair's_order": {"agree": 1, "disagree": 0}}, "all methods": {"on_each_member's_sign": {"agree": 2, "disagree": 0}, "on_each_pair's_order": {"agree": 1, "disagree": 0}}, "HSE06-D3(BJ) against r²SCAN+rVV10": {"on_each_member's_sign": {"agree": 2, "disagree": 0}, "on_each_pair's_order": {"agree": 1, "disagree": 0}, "mean_difference": -0.095, "mean_absolute_difference_as_percent_of_the_mean_size": 1.8, "mean_absolute_difference_in_changes_between_members_as_percent_of_their_mean_size": 10.7}, "rev-vdW-DF2 against r²SCAN+rVV10": {"on_each_member's_sign": {"agree": 2, "disagree": 0}, "on_each_pair's_order": {"agree": 1, "disagree": 0}, "mean_difference": -0.485, "mean_absolute_difference_as_percent_of_the_mean_size": 9.0, "mean_absolute_difference_in_changes_between_members_as_percent_of_their_mean_size": 10.7}, "ωB97M-V against r²SCAN+rVV10": {"on_each_member's_sign": {"agree": 2, "disagree": 0}, "on_each_pair's_order": {"agree": 1, "disagree": 0}, "mean_difference": 0.155, "mean_absolute_difference_as_percent_of_the_mean_size": 2.9, "mean_absolute_difference_in_changes_between_members_as_percent_of_their_mean_size": 17.9}, "RPBE against r²SCAN+rVV10": {"on_each_member's_sign": {"agree": 2, "disagree": 0}, "on_each_pair's_order": {"agree": 1, "disagree": 0}, "mean_difference": -1.96, "mean_absolute_difference_as_percent_of_the_mean_size": 36.4, "mean_absolute_difference_in_changes_between_members_as_percent_of_their_mean_size": 57.1}}}, {"quantity": "the energy of the whole removal from this site, in eV", "methods_and_checks": ["A model of a step in thermal atomic layer etching. Materials and reagents are varied systematically, so this pair needn't be a known or workable etch. Each value is the energy of its equation's right side less the left, so a large positive one is a very unfavourable step. What isn't in square brackets is a gas. Each gas is the one written molecule, though some would condense or form dimers, as those of Al and Ga do strongly. Plane-wave PAW DFT, with no zero-point terms. Learned potentials proposed the structures, r²SCAN+rVV10 converged them, and any other method is a single point on those. RPBE has no dispersion term, so can put a state that dispersion binds, as it does a large adsorbed molecule, far too high. This sort missed our check against the temperatures at which chlorosilanes and TiCl₄ begin to etch fluoride powders, which tests only an order. Over 17 cases, the energy of an atom's whole removal from one flat face in r²SCAN+rVV10 put 28 of 38 like pairs (74%) in the measured order, where the mark was 75% and chance gives 50%. Those cases rest on seven slabs, and no other ligand or sort of surface was tested. With two or more ligands on the atom, one search alone can miss a far lower form. "], "members": [{"member": "1", "note": "[surface] + HCOOH → [vacancy] + BaF(HCOO) + HF.", "r²SCAN+rVV10": 5.72, "HSE06-D3(BJ)": 5.59, "rev-vdW-DF2": 5.29, "RPBE": 4.17, "ωB97M-V": 5.89}, {"member": "2", "note": "[surface] + 2 HCOOH → [vacancy] + Ba(HCOO)₂ + 2 HF.", "r²SCAN+rVV10": 5.59, "HSE06-D3(BJ)": 5.43, "rev-vdW-DF2": 5.23, "RPBE": 4.17, "ωB97M-V": 5.67}], "agreement": {"margin": 0.03, "all methods but RPBE": {"on_each_member's_sign": {"agree": 2, "disagree": 0}, "on_each_pair's_order": {"agree": 1, "disagree": 0}}, "all methods": {"on_each_member's_sign": {"agree": 2, "disagree": 0}, "on_each_pair's_order": {"agree": 0, "disagree": 0, "too_close_to_tell": 1}}, "HSE06-D3(BJ) against r²SCAN+rVV10": {"on_each_member's_sign": {"agree": 2, "disagree": 0}, "on_each_pair's_order": {"agree": 1, "disagree": 0}, "mean_difference": -0.145, "mean_absolute_difference_as_percent_of_the_mean_size": 2.6, "mean_absolute_difference_in_changes_between_members_as_percent_of_their_mean_size": 23.1}, "rev-vdW-DF2 against r²SCAN+rVV10": {"on_each_member's_sign": {"agree": 2, "disagree": 0}, "on_each_pair's_order": {"agree": 1, "disagree": 0}, "mean_difference": -0.395, "mean_absolute_difference_as_percent_of_the_mean_size": 7.0, "mean_absolute_difference_in_changes_between_members_as_percent_of_their_mean_size": 53.8}, "ωB97M-V against r²SCAN+rVV10": {"on_each_member's_sign": {"agree": 2, "disagree": 0}, "on_each_pair's_order": {"agree": 1, "disagree": 0}, "mean_difference": 0.125, "mean_absolute_difference_as_percent_of_the_mean_size": 2.2, "mean_absolute_difference_in_changes_between_members_as_percent_of_their_mean_size": 69.2}, "RPBE against r²SCAN+rVV10": {"on_each_member's_sign": {"agree": 2, "disagree": 0}, "on_each_pair's_order": {"agree": 0, "disagree": 0, "too_close_to_tell": 1}, "mean_difference": -1.48, "mean_absolute_difference_as_percent_of_the_mean_size": 26.3, "mean_absolute_difference_in_changes_between_members_as_percent_of_their_mean_size": 100.0}}}, {"quantity": "the energy of the whole removal from the bulk crystal, in eV", "methods_and_checks": ["A model of a step in thermal atomic layer etching. Materials and reagents are varied systematically, so this pair needn't be a known or workable etch. Each value is the energy of its equation's right side less the left, so a large positive one is a very unfavourable step. What isn't in square brackets is a gas. Each gas is the one written molecule, though some would condense or form dimers, as those of Al and Ga do strongly. Plane-wave PAW DFT, with no zero-point terms. Learned potentials proposed the structures, r²SCAN+rVV10 converged them, and any other method is a single point on those. RPBE has no dispersion term, so can put a state that dispersion binds, as it does a large adsorbed molecule, far too high. This sort missed our check against the temperatures at which chlorosilanes and TiCl₄ begin to etch fluoride powders, which tests only an order. Over 17 cases, the energy of an atom's whole removal from one flat face in r²SCAN+rVV10 put 28 of 38 like pairs (74%) in the measured order, where the mark was 75% and chance gives 50%. Those cases rest on seven slabs, and no other ligand or sort of surface was tested. With two or more ligands on the atom, one search alone can miss a far lower form. "], "members": [{"member": "1", "note": "[Ba's share of the crystal] + HCOOH → BaF(HCOO) + HF.", "r²SCAN+rVV10": 3.78, "HSE06-D3(BJ)": 3.74, "rev-vdW-DF2": 3.48, "RPBE": 2.65, "ωB97M-V": 3.84}, {"member": "2", "note": "[Ba's share of the crystal] + 2 HCOOH → Ba(HCOO)₂ + 2 HF.", "r²SCAN+rVV10": 3.64, "HSE06-D3(BJ)": 3.58, "rev-vdW-DF2": 3.42, "RPBE": 2.66, "ωB97M-V": 3.63}], "agreement": {"margin": 0.03, "all methods but RPBE": {"on_each_member's_sign": {"agree": 2, "disagree": 0}, "on_each_pair's_order": {"agree": 1, "disagree": 0}}, "all methods": {"on_each_member's_sign": {"agree": 2, "disagree": 0}, "on_each_pair's_order": {"agree": 0, "disagree": 0, "too_close_to_tell": 1}}, "HSE06-D3(BJ) against r²SCAN+rVV10": {"on_each_member's_sign": {"agree": 2, "disagree": 0}, "on_each_pair's_order": {"agree": 1, "disagree": 0}, "mean_difference": -0.05, "mean_absolute_difference_as_percent_of_the_mean_size": 1.3, "mean_absolute_difference_in_changes_between_members_as_percent_of_their_mean_size": 14.3}, "rev-vdW-DF2 against r²SCAN+rVV10": {"on_each_member's_sign": {"agree": 2, "disagree": 0}, "on_each_pair's_order": {"agree": 1, "disagree": 0}, "mean_difference": -0.26, "mean_absolute_difference_as_percent_of_the_mean_size": 7.0, "mean_absolute_difference_in_changes_between_members_as_percent_of_their_mean_size": 57.1}, "ωB97M-V against r²SCAN+rVV10": {"on_each_member's_sign": {"agree": 2, "disagree": 0}, "on_each_pair's_order": {"agree": 1, "disagree": 0}, "mean_difference": 0.025, "mean_absolute_difference_as_percent_of_the_mean_size": 0.9, "mean_absolute_difference_in_changes_between_members_as_percent_of_their_mean_size": 50.0}, "RPBE against r²SCAN+rVV10": {"on_each_member's_sign": {"agree": 2, "disagree": 0}, "on_each_pair's_order": {"agree": 0, "disagree": 0, "too_close_to_tell": 1}, "mean_difference": -1.05, "mean_absolute_difference_as_percent_of_the_mean_size": 28.4, "mean_absolute_difference_in_changes_between_members_as_percent_of_their_mean_size": 107.1}}}]}